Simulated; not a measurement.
{"formula": "La8As4P3S", "space_group": "R-3m", "property": "relaxed structure and formation energy", "method": {"name": "r²SCAN+rVV10", "program": "dft"}, "notes": ["A learned potential took the relaxation's first steps, and DFT finished it. No distortion of lower symmetry was looked for, except any that an order of spins or orbitals brings, so the crystal may be unstable against one.", "The hull is built from a list of measured and predicted phases of these elements, in the same method. Most of those were relaxed by a learned potential and then loosely by DFT, which in a few left the potential's cell as it was.", "The states at the Fermi level are averaged over about 0.1 eV.", "A label such as La1 counts that element's sites, in the structure's order.", "Our list of phases has no other structure of this formula, so none was compared."], "structure": {"cell": {"a": 8.614, "c": 21.087}, "sites": [["La", "6c", 0, 0, 0.2483], ["La", "18h", 0.1654, 0.8346, 0.0845], ["As", "3a", 0, 0, 0], ["As", "9e", 0.5, 0, 0], ["P", "9d", 0.5, 0, 0.5], ["S", "3b", 0, 0, 0.5]], "relaxed_in": "r²SCAN+rVV10", "before_relaxation": {"source": "a calculated one from the Alexandria database", "space_group": "R-3m", "cell": {"a": 8.629, "c": 21.129}, "sites": [["La", "6c", 0, 0, 0.248], ["La", "18h", 0.1653, 0.8347, 0.0848], ["As", "3a", 0, 0, 0], ["As", "9e", 0.5, 0, 0], ["P", "9d", 0.5, 0, 0.5], ["S", "3b", 0, 0, 0.5]]}}, "values": {"formation_energy_eV_per_atom": -1.932, "energy_above_hull_meV_per_atom": 4, "cohesive_energy_eV_per_atom": 5.67, "band_gap_eV": 0.0, "states_at_fermi_level_per_eV_per_atom": 0.18, "unenhanced_sommerfeld_coefficient_mJ_per_K2_per_mol_of_atoms": 0.42, "density_g_per_cm3": 5.65, "volume_Å3_per_atom": 28.23, "magnetic_order": "none", "dimensions_of_bonding": 3, "is_polar": false, "nearest_neighbours_Å": {"La–P": 3.02, "La–As": 3.04, "La–S": 3.05}, "neighbours": {"La1": "3 P at 3.02 Å and 3 As at 3.07 Å [LaP₃As₃ octahedron]", "La2": "2 P at 3.02 Å, 3 As (1 at 3.04 and 2 at 3.07 Å) and 1 S at 3.05 Å [LaP₂As₃S octahedron]", "As1": "6 La at 3.04 Å", "As2": "6 La at 3.07 Å", "P": "6 La at 3.02 Å", "S": "6 La at 3.05 Å"}, "lowest_mixture_of_other_formulas": [{"formula": "La6P5S", "space_group": "C2/m", "share_of_atoms": 0.45, "formation_energy_eV_per_atom": -1.971, "structure_is_from": "Alexandria"}, {"formula": "La6As5S", "space_group": "C2/m", "share_of_atoms": 0.3, "formation_energy_eV_per_atom": -1.968, "structure_is_from": "Alexandria"}, {"formula": "LaAs", "space_group": "Fm-3m", "share_of_atoms": 0.25, "formation_energy_eV_per_atom": -1.834, "structure_is_from": "the Materials Project"}], "energy_above_that_mixture_meV_per_atom": 4}, "notes_on_the_results": {"notes": ["Through its 3 As and 3 P, La1 shares edges with 12 La, and corners with 6 La (La–P/As–La 180°). Through its 3 As, 2 P and 1 S, La2 shares edges with 12 La, and corners with 6 La (La–P/As/S–La 180°).", "The formation energy is relative to double hcp La, grey As, black P (measured enthalpies usually start from red P or else from white P, which lies higher) and orthorhombic S₈.", "No lower state came from starting with parallel spins."], "on_the_method": {"known_error": "On compounds with a large volume per atom in our tests, it missed measured formation enthalpies by 0.06 eV per atom and volumes by 1.7% on average. Its competing phases and elements may have used any of our builds. Put on one zero, their energies agreed within 0.13 meV per atom in nine of ten, but about one magnetic run in fifty ended in another state."}}, "run_times": {"relaxation_and_ground_state": ["The learned potential PET-MAD, first guess at the structure, which DFT may not use (16 atoms): 16 s on 4 vCPUs (AMD EPYC).", "r²SCAN+rVV10 single point, 2 runs (16 atoms): 20 s (4×4×4 k-mesh, light settings) and 21 s (3×3×3 k-mesh, spin-polarised) on 4 vCPUs.", "r²SCAN+rVV10 single point, 3 runs (16 atoms): from 10 s (4×4×4 k-mesh, spin-polarised, light settings) to 25 s (8×8×8 k-mesh) on 16 vCPUs (AMD EPYC), summing to 47 s.", "r²SCAN+rVV10 relaxation (16 atoms, 108 k-points, 5 steps): 14 s on 16 vCPUs (AMD EPYC).", "r²SCAN+rVV10 single point with band energies (16 atoms, 5×5×5 k-mesh, bands at 65 k-points): 20 s on 16 vCPUs (AMD EPYC).", "Together these used 25 vCPU-minutes."]}}